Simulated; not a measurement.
{"series": "Knocking Mo, kicked with one shared ligand, off a monolayer of MoS₂, along the normal, after a modification (12 in the cell, or 8.6 per nm²)", "what_changes": "the modifier, and with it the site", "about": "These values are gathered from the members' own records, and the series may have further members that aren't given here. A pair of members is compared in the methods that have both. The methods disagree on it if two put it in opposite orders, each by more than any stated margin, and it's otherwise too close to tell if one is within that margin. Signs are counted likewise. A percentage is null where the mean size is within the margin. Agreement between methods doesn't show that they're right.", "quantities": [{"quantity": "the least kick that takes it off, in eV", "methods_and_checks": ["Molecular dynamics in r²SCAN in VASP, on few k-points, with each threshold found to within 3%. Where surfaces are compared, each has one site, chosen for its few bonds to the host, and beside a foreign atom if any is. It needn't be the easiest site. A group's atoms all get the same velocity, and the threshold for a recoil of just one of them could be quite different. A sample was searched again in other functionals. Three thresholds in r²SCAN were checked against electron-beam damage. A threshold's largest part is the energy to free an atom, which was checked by 24 elements' cohesive energies, without zero-point or spin–orbit terms. In r²SCAN those are a mean of 0.36 eV (6%) off, and the differences between elements 0.51 eV (25%), of which 94% have the right sign. The three thresholds meet the marks that were set beforehand, and those differences miss theirs, of 20%. Neither check has a surface of this sort, so it's unchecked."], "members": [{"member": "S replaced by 2 O: MoO from atom 26, with 7 bonds to Mo, O and S", "note": "MoO₂ leaves.", "r²SCAN": 11.7}, {"member": "S replaced by Cl: MoCl from atom 29, with 7 bonds to Cl, Mo and S", "note": "MoCl₂ leaves. It probably has to squeeze past another atom.", "r²SCAN": 12.5, "PBEsol": 14.4, "RPBE": 11.3}, {"member": "S replaced by F: MoF from atom 16, with 7 bonds to F, Mo and S", "note": "MoF₂ leaves. It probably has to squeeze past another atom. Its own record lists doubts.", "r²SCAN": 10.5, "PBEsol": 11.0, "RPBE": 9.05}, {"member": "S replaced by O: MoO from atom 16, with 7 bonds to Mo, O and S", "note": "It probably has to squeeze past another atom.", "r²SCAN": 17.8}], "agreement": {"margin": 0.3, "all methods": {"on_each_member's_sign": {"agree": 2, "disagree": 0}, "on_each_pair's_order": {"agree": 1, "disagree": 0}}, "PBEsol against r²SCAN": {"on_each_member's_sign": {"agree": 2, "disagree": 0}, "on_each_pair's_order": {"agree": 1, "disagree": 0}, "mean_difference": 1.2, "mean_absolute_difference_as_percent_of_the_mean_size": 10.4, "mean_absolute_difference_in_changes_between_members_as_percent_of_their_mean_size": 70.0}, "RPBE against r²SCAN": {"on_each_member's_sign": {"agree": 2, "disagree": 0}, "on_each_pair's_order": {"agree": 1, "disagree": 0}, "mean_difference": -1.32, "mean_absolute_difference_as_percent_of_the_mean_size": 11.5, "mean_absolute_difference_in_changes_between_members_as_percent_of_their_mean_size": 12.5}}}, {"quantity": "the frozen removal energy, in eV", "methods_and_checks": ["In VASP, on few k-points. The energy to take the kicked atoms far away with every atom frozen, theirs and the slab's, as single points on the r²SCAN structure. The slab and the free atoms are each neutral, and each the lowest that a few starting spins led to. The other methods start from r²SCAN's electronic states, and only rVV10 has long-range dispersion. Nothing relaxes, so it's more than a desorption energy. It can't be measured."], "members": [{"member": "S replaced by 2 O: MoO from atom 26, with 7 bonds to Mo, O and S", "r²SCAN": 13.06, "r²SCAN+rVV10": 13.48, "PBEsol": 14.05, "RPBE": 11.34, "HSE06": 12.88}, {"member": "S replaced by Cl: MoCl from atom 29, with 7 bonds to Cl, Mo and S", "r²SCAN": 8.96, "r²SCAN+rVV10": 9.47, "PBEsol": 10.57, "RPBE": 7.8, "HSE06": 8.46}, {"member": "S replaced by F: MoF from atom 16, with 7 bonds to F, Mo and S", "note": "Its own record lists doubts.", "r²SCAN": 9.6, "r²SCAN+rVV10": 9.99, "PBEsol": 10.86, "RPBE": 8.41, "HSE06": 8.93}, {"member": "S replaced by O: MoO from atom 16, with 7 bonds to Mo, O and S", "r²SCAN": 14.42, "r²SCAN+rVV10": 14.83, "PBEsol": 15.59, "RPBE": 12.95, "HSE06": 14.37}], "agreement": {"margin": 0.1, "all methods": {"on_each_member's_sign": {"agree": 4, "disagree": 0}, "on_each_pair's_order": {"agree": 6, "disagree": 0}}, "r²SCAN+rVV10 against r²SCAN": {"on_each_member's_sign": {"agree": 4, "disagree": 0}, "on_each_pair's_order": {"agree": 6, "disagree": 0}, "mean_difference": 0.433, "mean_absolute_difference_as_percent_of_the_mean_size": 3.8, "mean_absolute_difference_in_changes_between_members_as_percent_of_their_mean_size": 1.9}, "PBEsol against r²SCAN": {"on_each_member's_sign": {"agree": 4, "disagree": 0}, "on_each_pair's_order": {"agree": 6, "disagree": 0}, "mean_difference": 1.26, "mean_absolute_difference_as_percent_of_the_mean_size": 10.9, "mean_absolute_difference_in_changes_between_members_as_percent_of_their_mean_size": 9.8}, "RPBE against r²SCAN": {"on_each_member's_sign": {"agree": 4, "disagree": 0}, "on_each_pair's_order": {"agree": 6, "disagree": 0}, "mean_difference": -1.39, "mean_absolute_difference_as_percent_of_the_mean_size": 12.0, "mean_absolute_difference_in_changes_between_members_as_percent_of_their_mean_size": 9.9}, "HSE06 against r²SCAN": {"on_each_member's_sign": {"agree": 4, "disagree": 0}, "on_each_pair's_order": {"agree": 6, "disagree": 0}, "mean_difference": -0.35, "mean_absolute_difference_as_percent_of_the_mean_size": 3.0, "mean_absolute_difference_in_changes_between_members_as_percent_of_their_mean_size": 11.0}}}]}